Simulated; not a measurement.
{"formula": "Ag2Ga2Te3Se", "space_group": "C2", "property": "lattice thermal conductivity", "of": {"temperature_K": 300}, "method": {"name": "the phonons' Boltzmann equation with three-phonon, four-phonon and isotope scattering, and wave-like tunnelling between branches, on forces from r²SCAN+rVV10", "program": "The DFT code, phono3py 4.13 and FourPhonon 1.3, with our own scripts for the force constants", "known_error": "In our test of r²SCAN near 300 K on 7 crystals with such strongly damped phonons, it was typically a factor of 1.4 from the measured value, and mostly too low."}, "notes": ["Te and Se are ordered here on sites with like surroundings, over which a real sample may mix them at random. The conductivity is the ordered model's. Scattering by disorder is left out, so the disordered alloy's may be several times lower, above all where it mixes unlike masses.", "The conductivity is a mean over directions, for the perfect lattice as it is at 0 K, whether or not that survives to this temperature.", "The force constants were fitted to the forces in 178 randomly displaced supercells, with Born charges found by perturbation theory with r²SCAN.", "The strongest bonds set the cubic forces' share, which says little of a loosely held atom.", "The carriers' medians are weighted by the heat that each mode carries, and that of the free path needn't be the product of the other two. These medians follow whichever modes still carry the heat, so more scattering can raise them.", "Branches are counted from the lowest at each wavevector.", "The phonons' mesh has 1,430 wavevectors, and a listed mode's share of the heat is that of all its equivalent wavevectors together. The modes nearest Γ also stand for the longer waves that the mesh misses, so their shares, and those of the lowest frequencies, depend on the mesh. The four-phonon rates are sampled at random, so the lifetime and share of a mode that is scattered mostly that way can be far off.", "Tunnelling between branches is in the conductivity, and is left out of the shares of the heat and of the medians.", "The grains' walls are taken to scatter every phonon. The values by axis within one grain have the bulk crystal's tunnelling.", "An element's sites are numbered in the order in which the structure lists them.", "Wavevectors q are in the reciprocal axes of the conventional cell.", "The values leave out spin–orbit coupling.", "The remaining notes are on the crystal's structure and ground state.", "r²SCAN+rVV10 puts Cu's and Ag's filled d levels too high, so such a compound's gap is typically 0.6 to 1.1 eV too narrow, and can close.", "With spin–orbit coupling a gap in r²SCAN+rVV10 is usually too narrow, so it needn't be nearer the real one than the gap without."], "caution": "Some of these results are doubtful; see the notes after them.", "values": {"conductivity_W_per_m_K": 1.0, "conductivity_by_axis_W_per_m_K": {"a": 1.0, "b": 1.1, "c": 1.1}, "principal_conductivities_W_per_m_K": [0.97, 1.1, 1.1], "isotopically_pure_conductivity_W_per_m_K": 1.1, "conductivity_in_100_nm_grains_W_per_m_K": 0.77, "conductivity_by_axis_within_one_100_nm_grain_W_per_m_K": {"a": 0.76, "b": 0.79, "c": 0.78}, "frequency_below_which_heat_is_carried_in_100_nm_grains_cm-1": {"50%": 37, "90%": 87}, "percent_of_heat_by_the_lowest_three_branches_in_100_nm_grains": 46, "lattice_thermal_diffusivity_mm2_per_s": 0.76, "isochoric_heat_capacity_MJ_per_m3_K": 1.39, "heat_carriers": {"median_free_path_nm": 22, "median_speed_km_per_s": 1.5, "median_lifetime_ps": 11, "percent_of_heat_capacity_that_carries_half_the_heat": 0.76}, "frequency_below_which_heat_is_carried_cm-1": {"50%": 26, "90%": 81}, "percent_of_heat_by_frequency_cm-1": {"0 to 10": 15, "10 to 20": 28, "20 to 30": 12, "30 to 40": 14, "40 to 50": 9, "50 to 60": 4, "60 to 70": 3, "70 to 80": 5, "80 to 90": 4, "90 to 100": 2, "over 100": 4}, "percent_of_heat_by_branch": {"1": 25, "2": 22, "3": 12, "4": 5, "5": 12, "6": 3, "7 to 24": 20}, "modes_that_carry_the_most_heat": [{"branch": 3, "at": "q = (1/5, 0, 0)", "equivalent_wavevectors": 2, "frequency_cm-1": 18, "speed_km_per_s": 3.1, "lifetime_ps": 67, "percent_of_heat": 3.2}, {"branch": 2, "at": "q = (0, 1/11, 0)", "equivalent_wavevectors": 2, "frequency_cm-1": 10, "speed_km_per_s": 1.9, "lifetime_ps": 170, "percent_of_heat": 3.0}, {"branch": 1, "at": "q = (1/5, 0, −1/13)", "equivalent_wavevectors": 2, "frequency_cm-1": 7, "speed_km_per_s": 1.5, "lifetime_ps": 200, "percent_of_heat": 2.3}, {"branch": 1, "at": "q = (0, 0, 1/13)", "equivalent_wavevectors": 2, "frequency_cm-1": 7, "speed_km_per_s": 1.8, "lifetime_ps": 150, "percent_of_heat": 2.2}, {"branch": 2, "at": "q = (0, 1/11, 1/13)", "equivalent_wavevectors": 4, "frequency_cm-1": 12, "speed_km_per_s": 2.1, "lifetime_ps": 61, "percent_of_heat": 2.1}, {"branch": 2, "at": "q = (1/5, 0, −1/13)", "equivalent_wavevectors": 2, "frequency_cm-1": 12, "speed_km_per_s": 2.1, "lifetime_ps": 83, "percent_of_heat": 1.9}, {"branch": 1, "at": "q = (0, 1/11, 1/13)", "equivalent_wavevectors": 4, "frequency_cm-1": 9, "speed_km_per_s": 1.4, "lifetime_ps": 110, "percent_of_heat": 1.8}, {"branch": 3, "at": "q = (0, 1/11, 0)", "equivalent_wavevectors": 2, "frequency_cm-1": 16, "speed_km_per_s": 3.4, "lifetime_ps": 32, "percent_of_heat": 1.8}], "heat_capacity_weighted_anharmonic_linewidth_percent_of_frequency": 4.0, "cubic_forces_at_classical_thermal_displacements_percent_of_harmonic": 22, "four_phonon_percent_of_heat_carrying_phonons_scattering": 26, "tunnelling_percent_of_conductivity": 9}, "structure": {"cell": {"a": 13.197, "b": 6.291, "c": 6.198, "beta": 117.02}, "sites": [["Ag", "4c", 0.1179, 0, 0.857], ["Ga", "4c", 0.1218, 0.4778, 0.3822], ["Te", "2a", 0, 0.7118, 0], ["Te", "4c", 0.2499, 0.7345, 0.7341], ["Se", "2b", 0, 0.2663, 0.5]], "relaxed_in": "r²SCAN+rVV10", "starting_structure": "a calculated one from the Open Quantum Materials Database"}, "ground_state": {"method": "r²SCAN+rVV10", "program": "dft", "energy_above_hull_meV_per_atom": 9, "magnetic_order": "none"}, "notes_on_the_results": {"notes": ["The direction of the lowest principal value lies 22° from the normal to b and c.", "The conductivity would be 40% higher without four-phonon scattering, and 1% lower in the relaxation-time approximation.", "Our own correction for the longest sound waves, which phono3py's mesh samples poorly, gives 12% of the conductivity.", "Tunnelling isn't calculated again for the mean values without four-phonon scattering, with one isotope of each element and in grains, but is held at 0.09 W/(m K).", "By the fitted force constants, the lowest optical mode at Γ is 24 cm⁻¹, with 56% of its kinetic energy on Ag and 34% on Te (25% on Te2); and the lowest mode of the waves that double the cell, at the zone-boundary point q = (1, 0, 0), is 24 cm⁻¹, with 61% of its kinetic energy on Ag and 31% on Te (16% on Te1 and 16% on Te2). Under 40 cm⁻¹ the fit can be off by tens of cm⁻¹, and can hide a weak instability.", "At 300 K its phonons are strongly damped. Heat then also shifts their frequencies, which is left out, and can change the value by a third or more.", "A separate calculation of its harmonic spectrum, by frozen waves, found no imaginary mode at its own wavevectors."]}, "run_times": {"this_property": ["Drawing of randomly displaced supercells: 2 s on 4 vCPUs (AMD EPYC).", "r²SCAN+rVV10 single point, 158 runs: from 10 s (24 atoms, 12 k-points) to 39 s (40 atoms, 16 k-points) on 16 vCPUs (AMD EPYC), summing to 45 min.", "r²SCAN+rVV10 single point, 24 runs (24 atoms, 9 k-points): 25 to 43 s each on 4 vCPUs (AMD EPYC), summing to 13 min.", "r²SCAN DFPT permittivity and Born charges with their ground state (8 atoms, 180 k-points, further k-points of its own for the field's response): 3.7 min on 16 vCPUs (AMD EPYC).", "phono3py and FourPhonon, phonon Boltzmann transport with three-phonon scattering and randomly sampled four-phonon processes, after a fit of force constants to given forces (8 atoms, 1,430 three-phonon q-points): 6.7 min on 16 vCPUs (AMD EPYC).", "Together these used 16 vCPU-hours."]}}